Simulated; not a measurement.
{"formula": "Cu3Ga3Te4Se2", "space_group": "C2", "property": "point defect", "of": {"defect": "N on Se's site", "site": ["Se", "4c", 0.1649, 0.7494, 0.6637]}, "method": {"name": "HSE06 supercell at one k-point, with the atoms held where r²SCAN+rVV10 left them after a search in PBEsol, and corrected for its size", "program": "VASP 6.6.1, with our DFT code for the band gap and the permittivities, and pydefect 0.10.1 for the correction", "known_error": "Only two deep acceptors' levels were checked, which were 0.06 and 0.13 eV deeper than measured."}, "notes": ["Charges from +1 to −1 were calculated, in a supercell of 96 atoms whose images lie 11.7 Å apart. There, at one mean-value k-point, away from Γ, VASP relaxed 13 defect structures with PBEsol, and then, with r²SCAN+rVV10, the best at each charge that the defect held. A relaxation stops, often at its first step in the second functional, once it is predicted to gain under 4 meV more in the first or 8 meV in the second, and that gain is counted. One that runs out of steps may have up to 50 meV left. The size correction (after Kumagai and Oba) uses a static permittivity of 12.6 to 13.5 by axis. Of three sites it is on the one that is lowest at a charge of −1, by 0.00 and 0.13 eV in PBEsol. Its other charges were started only there, and on another site its levels may differ.", "Only the nearest neighbours are listed, so longer bonds may be left out.", "A shallow level's depth isn't the hybrid's own, since the model takes its mass and permittivity from the study in r²SCAN.", "The remaining notes are on the crystal's structure and ground state.", "r²SCAN+rVV10 puts Cu's and Ag's filled d levels too high, so such a compound's gap is typically 0.6 to 1.1 eV too narrow, and can close.", "With spin–orbit coupling a gap in r²SCAN+rVV10 is usually too narrow, so it needn't be nearer the real one than the gap without."], "caution": "Some of these results are doubtful; see the notes after them.", "structure": {"cell": {"a": 35.382, "b": 5.875, "c": 5.86, "beta": 99.27}, "sites": [["Cu", "4c", 0.0363, 0, 0.2854], ["Cu", "4c", 0.1253, 0.5145, 0.3844], ["Cu", "4c", 0.2057, 0.5201, 0.9399], ["Ga", "4c", 0.0385, 0.498, 0.7887], ["Ga", "4c", 0.1246, 0.9961, 0.865], ["Ga", "4c", 0.2066, 0.9907, 0.4686], ["Te", "4c", 0.0812, 0.2501, 0.5629], ["Te", "4c", 0.0811, 0.7529, 0.0913], ["Te", "4c", 0.1663, 0.2633, 0.1652], ["Te", "4c", 0.2499, 0.2538, 0.7637], ["Se", "2a", 0, 0.2501, 0], ["Se", "2b", 0, 0.7478, 0.5], ["Se", "4c", 0.1649, 0.7494, 0.6637]], "relaxed_in": "r²SCAN+rVV10", "starting_structure": "a calculated one from the Materials Project"}, "values": {"host_band_gap_eV": 1.31, "stable_charges": [0, -1], "transition_levels": [{"charges": "0/-1", "above_valence_band_eV": 0.03, "below_conduction_band_eV": 1.28, "kind": "shallow acceptor"}]}, "ground_state": {"method": "r²SCAN+rVV10", "program": "our DFT code", "energy_above_hull_meV_per_atom": 17, "magnetic_order": "none"}, "notes_on_the_results": {"notes": ["VASP then ran HSE06 on two of the defect's structures and on the perfect cell, with the atoms held. Those are the states that were stable in r²SCAN or might become so, and the hybrid hasn't tested any other charge. The valence-band top is the perfect cell's highest level, moved by r²SCAN's step from its k-point to the true top, and the gap of 1.3 eV is HSE06's by our DFT code. These values leave out spin–orbit coupling, which narrows the ground state's gap by 0.13 eV.", "As the Fermi level rises through the gap, the defect's charge goes from 0 to −1. (0/−1) is shallow: no deeper state of its hole was found, and a hydrogen-like model with a calculated band mass of 0.36 free-electron masses binds it by roughly 0.029 eV. No positive state was found to be stable in the gap.", "Counting from the valence-band top, the study from r²SCAN+rVV10's energies, in the same gap, has (0/−1) shallow, about 0.029 eV from the valence-band top by a hydrogen-like model.", "At a charge of −1, it has 2 Ga at 1.92 Å and 2 Cu at 1.97 Å, where Se had 2 Cu at 2.41 Å and 2 Ga at 2.46 Å.", "In HSE06 some of the charge is in a band at a charge of 0, so that state is left out.", "These further numbers aren't settled. A state at a charge of 0 isn't counted, since some of the charge is in a band. If it is counted, then by HSE06's own states, at 0 and −1, (0/−1) lies 0.04 eV inside the valence band. The energy of so spread a hole depends on the cell. At its one k-point, the perfect crystal's highest filled level lies 0.15 eV below the valence-band top, and the hole gains up to 0.05 eV by exchange with itself.", "The remaining notes are on the crystal's structure and ground state.", "The ground state's band edges weren't searched for again with spin–orbit coupling, so its gap with that may be too wide."]}, "run_times": {"this_property": ["Our DFT code, r²SCAN single point (24 atoms, 20 k-points): 29 s on 4 vCPUs (AMD EPYC 9R45).", "Our DFT code, r²SCAN single point (24 atoms, 80 k-points): 26 s on 16 vCPUs (AMD EPYC).", "Our DFT code, r²SCAN single point with band energies, 3 runs (24 atoms): from 54 s (35 k-points, bands at 4 k-points) to 5.1 min (42 k-points, bands at 62 k-points) on 4 vCPUs (Intel Xeon), summing to 7.1 min.", "Our DFT code, HSE06 single point with band energies (24 atoms, 25 k-points, bands at 1 k-point): 7.7 min on 32 vCPUs (Intel Xeon).", "Our DFT code, r²SCAN DFPT Γ-point phonons, permittivity and Born charges with their ground state (24 atoms, 80 k-points, further k-points of its own for the field's response): 12 min on 16 vCPUs (AMD EPYC).", "pydefect, finite-size charge corrections, 12 runs: 2 to 4 s each on 4 vCPUs (Intel Xeon), summing to 27 s.", "Its runs, timed or not, include those on the perfect crystal, and the semilocal search for the defect's structures."]}}